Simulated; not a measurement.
{"formula": "ThPt", "space_group": "Cmcm", "property": "Bader charges", "method": {"name": "r²SCAN, with Bader's analysis of the density", "program": "our DFT code", "known_error": "In our tests on over 100 crystals, our DFT code's and VASP's mean charges of an element differed by 0.01 e in the median, and by about 0.3 e at most, in perchlorates, where our DFT code's match a calculation with all the electrons."}, "notes": ["A Bader charge is not an oxidation state: in a salt it's usually smaller, and in an alloy it also counts how the atoms share the space.", "Our own script averages the atoms' charges, and gives any maximum of the density on a bond between two like atoms of a non-metal or metalloid to those atoms.", "Electrons between the atoms, as in an electride, count as an atom's unless the density has a maximum there.", "The values leave out spin–orbit coupling."], "values": {"mean_charges_e": {"Th": 1.81, "Pt": -1.81}, "mean_basin_volumes_Å3": {"Th": 22.1, "Pt": 27.3}}, "structure": {"cell": {"a": 3.934, "b": 11.284, "c": 4.446}, "sites": [["Th", "4c", 0, 0.136, 0.25], ["Pt", "4c", 0, 0.4037, 0.25]], "relaxed_in": "r²SCAN", "starting_structure": "a calculated one from the Materials Project"}, "ground_state": {"method": "r²SCAN", "program": "our DFT code", "energy_above_hull_meV_per_atom": 0, "magnetic_order": "none"}, "run_times": {"this_property": ["Our DFT code, r²SCAN single point with Bader charges (4 atoms, 2,112 k-points): 17 s on 4 vCPUs (AMD EPYC)."]}}